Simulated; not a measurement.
{"formula": "CaZn2Sn2", "space_group": "P4/nmm", "property": "Bader charges", "method": {"name": "r²SCAN, with Bader's analysis of the density", "program": "our DFT code", "known_error": "In our tests on over 100 crystals, our DFT code's and VASP's mean charges of an element differed by 0.01 e in the median, and by about 0.3 e at most, in perchlorates, where our DFT code's match a calculation with all the electrons."}, "notes": ["Sites are numbered by element in the order of the structure's list, and are given only where an element's atoms differ by 0.05 e or more.", "A Bader charge is not an oxidation state: in a salt it's usually smaller, and in an alloy it also counts how the atoms share the space.", "Our own script averages the atoms' charges, and gives any maximum of the density on a bond between two like atoms of a non-metal or metalloid to those atoms.", "Electrons between the atoms, as in an electride, count as an atom's unless the density has a maximum there.", "The values leave out spin–orbit coupling.", "The remaining notes are on the crystal's structure and ground state.", "r²SCAN puts grey tin, the reference for Sn, about 0.1 eV per atom too far below white tin, the metal (against the real difference in Mehl et al., arXiv:2010.07168). So a metal's formation energy can be about 0.1 eV too high for each Sn atom, as our fit to measured intermetallics also finds, with a wide scatter. That changes its energy above the hull only where elemental Sn is a competing phase."], "structure": {"origin_choice": 2, "cell": {"a": 4.543, "c": 11.314}, "sites": [["Ca", "2c", 0.25, 0.25, 0.2415], ["Zn", "2a", 0.75, 0.25, 0], ["Zn", "2c", 0.25, 0.25, 0.6389], ["Sn", "2b", 0.75, 0.25, 0.5], ["Sn", "2c", 0.25, 0.25, 0.8654]], "relaxed_in": "r²SCAN", "starting_structure": "a calculated one from the Alexandria database"}, "values": {"mean_charges_e": {"Ca": 1.44, "Zn": -0.12, "Sn": -0.6}, "charges_of_unlike_sites_e": {"Zn1": -0.01, "Zn2": -0.22, "Sn1": -0.38, "Sn2": -0.83}, "mean_basin_volumes_Å3": {"Ca": 16.1, "Zn": 19.4, "Sn": 30.9}}, "ground_state": {"method": "r²SCAN", "program": "our DFT code", "energy_above_hull_meV_per_atom": 60, "magnetic_order": "none"}, "run_times": {"this_property": ["Our DFT code, r²SCAN single point with Bader charges (10 atoms, 384 k-points): 43 s on 4 vCPUs (Intel Xeon)."]}}